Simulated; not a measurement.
{"formula": "Zn3As2", "space_group": "P4_2/nmc", "property": "relaxed structure and ground state", "method": {"name": "r²SCAN+D3", "program": "dft", "in_general": "The crystal is relaxed with density functional theory in a plane-wave PAW code, using r²SCAN+D3, with spin. That is r²SCAN, a meta-GGA functional, with the D3(BJ) correction for dispersion forces. DFT starts from a learned potential's guess (PET-MAD or PET-OMat) where that lies near the starting structure, and from the starting structure too where the guess goes far. A few collinear magnetic orders are tried wherever a moment survives, and the relaxation keeps the starting symmetry unless such an order lowers it. All this is at 0 K, for perfectly ordered crystals, without zero-point energy, spin–orbit coupling or a Hubbard U. D3 adds an attraction between pairs of atoms, whose strength goes by their elements and their numbers of neighbours. It is used with Becke–Johnson damping and without its three-body term. D4 has one, but its pair terms differ too, since they depend on charges and have other fitted numbers. In the binding between layers, chains or molecules, that difference outweighed the triples in about half of 38 crystals that we compared. For some elements the pairs' strength can change abruptly with the number of neighbours, which put steps of up to 75 meV per atom in the energies of their measured crystals as we scaled the cells. Such steps turned up with Cr, Mn, Fe, Co, Ni, Ge, Mo, Tc, Ru, Pd, In, Sn, W, Re, Tl and Pb, though seldom with some of them."}, "values": {"volume_Å3_per_atom": 19.88, "density_g_per_cm3": 5.78, "formation_energy_eV_per_atom": -0.196, "band_gap_eV": 0.23, "least_direct_gap_eV": 0.23, "magnetic_order": "none"}, "structure": {"origin_choice": 2, "cell": {"a": 8.262, "c": 11.648}, "sites": [["Zn", "8g", 0.25, 0.0284, 0.1361], ["Zn", "8g", 0.25, 0.5023, 0.3934], ["Zn", "8g", 0.25, 0.527, 0.8627], ["As", "4c", 0.75, 0.25, 0.0008], ["As", "4d", 0.25, 0.25, 0.4965], ["As", "8f", 0.0006, 0.9994, 0.25]], "relaxed_in": "r²SCAN+D3", "starting_structure": "a calculated one from the Materials Project", "before_relaxation": {"space_group": "P4_2/nmc", "origin_choice": 2, "cell": {"a": 8.327, "c": 11.736}, "sites": [["Zn", "8g", 0.25, 0.0304, 0.1362], ["Zn", "8g", 0.25, 0.5032, 0.3962], ["Zn", "8g", 0.25, 0.528, 0.8601], ["As", "4c", 0.75, 0.25, 0.0033], ["As", "4d", 0.25, 0.25, 0.4963], ["As", "8f", 0.0023, 0.9977, 0.25]]}}, "notes_on_the_results": {"notes": ["Relaxed Zn₃As₂: space group P4_2/nmc, 40 atoms in the primitive cell, 19.88 Å³ per atom, 5.78 g/cm³", "Neighbours: Zn1 has 4 As (1 at 2.45, 2 at 2.46 and 1 at 2.80 Å) and 3 Zn (1 at 3.01 and 2 at 3.10 Å) [ZnAs₄ tetrahedron, uneven bonds, angles 103 to 116°]. Zn2 has 4 As (1 at 2.40, 1 at 2.41 and 2 at 2.65 Å) and 5 Zn (1 at 3.01, 2 at 3.10 and 2 at 3.12 Å) [ZnAs₄ tetrahedron, uneven bonds, angles 102 to 119°]. Zn3 has 4 As (1 at 2.43, 2 at 2.46 and 1 at 2.77 Å) and 2 Zn at 3.12 Å [ZnAs₄ tetrahedron, uneven bonds, angles 103 to 115°]. As1 has 6 Zn (2 at 2.40, 2 at 2.43 and 2 at 2.80 Å). As2 has 6 Zn (2 at 2.41, 2 at 2.45 and 2 at 2.77 Å). As3 has 6 Zn (4 at 2.46 and 2 at 2.65 Å).", "Formation energy: −0.196 eV per atom, from hcp Zn (space group P6_3/mmc) and grey As (space group R-3m).", "Magnetism: no moments survive from a start with parallel spins.", "Band gap (r²SCAN+D3): 0.23 eV, direct, at Γ."]}, "run_times": {"this_calculation": ["The learned potential PET-MAD, first guess at the structure, which DFT may not use (40 atoms): 9 s on 4 vCPUs (AMD EPYC).", "r²SCAN+D3 single point, 3 runs (40 atoms): from 18 s (3×3×3 k-mesh, spin-polarised, light settings) to 31 s (18 k-points, spin-polarised) on 16 vCPUs (AMD EPYC), summing to 69 s.", "r²SCAN+D3 single point (40 atoms, 3×3×3 k-mesh, light settings): 28 s on 4 vCPUs (AMD EPYC).", "r²SCAN+D3 relaxation (40 atoms, 36 k-points, 6 steps): 79 s on 16 vCPUs (AMD EPYC).", "r²SCAN+D3 single point with band energies, 2 runs (40 atoms, 36 k-points): 18 s (bands at 4 k-points) and 47 s (bands at 42 k-points) on 16 vCPUs (AMD EPYC).", "s-dftd3, D3 dispersion energies at several volumes (40 atoms): 1 s on 4 vCPUs (AMD EPYC).", "Together these used 59 vCPU-minutes."]}}